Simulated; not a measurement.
{"formula": "Ca2Sn2As3", "space_group": "C2/m", "property": "orbital make-up of the electronic states", "method": {"name": "r²SCAN+rVV10, with Löwdin's projections of the states", "program": "our DFT code", "known_error": "In our tests on 61 crystals, our DFT code and VASP agreed within 0.05 eV on a centre and 1 point on a share nine times in ten, but another choice of orbitals often changes a share by 10 to 60% of itself, and typically moves a centre by 0.1 eV, or by 0.3 for an early metal's d and 0.7 for a metal's p."}, "notes": ["Our DFT code projects the states on free atoms' orbitals, made orthogonal by Löwdin's method, and our own script averages over energy, so counts and shares are approximate.", "A shell's centre is the mean energy of the middle 80% of its filled states, over all its element's atoms, and its marks are the means around their 10% and 90% points. Its count includes its share of the bonds, so a formally empty shell has one too.", "Energies are from the Fermi level, and states are counted down to −17 eV. A shell may have gaps between its marks, so its centre is a mean and needn't be a level. Weight in a distant band can pull a mark far out, and the centre too.", "Densities of states are of both spins, and are converged to about 5%, except beside narrow peaks and in dips. Those at the Fermi level are averaged over about 0.1 eV, so beside a steep edge they take in its tail.", "The rest of the states lies in shells that aren't named, such as most elements' outer s, or in no orbital, as between the atoms. Most metals' empty p shells aren't projected on, so their neighbours' counts and shares take in part of that weight.", "The empty d shell of Ca is projected on for the shares, and not for the counts.", "The d shell of Ca is wide enough to take in part of the neighbours' states, so its weight at the Fermi level can be too high.", "These states are calculated without spin–orbit coupling, which would split Sn 5p."], "structure": {"cell": {"a": 14.919, "b": 4.116, "c": 6.564, "beta": 109.57}, "sites": [["Ca", "4i", 0.3498, 0, 0.8339], ["Sn", "4i", 0.0821, 0, 0.687], ["As", "2a", 0, 0, 0], ["As", "4i", 0.3097, 0, 0.3366]], "relaxed_in": "r²SCAN+rVV10", "starting_structure": "a calculated one from the Alexandria database"}, "values": {"filled_shells": {"Sn 5s": {"electrons_per_atom": 1.4, "centre_eV": -7.8, "lower_mark_eV": -11.9, "upper_mark_eV": -2.6}, "Sn 5p": {"electrons_per_atom": 2.4, "centre_eV": null, "lower_mark_eV": null, "upper_mark_eV": -1.3}, "As 4s": {"electrons_per_atom": 1.7, "centre_eV": -10.81, "lower_mark_eV": -12.0, "upper_mark_eV": -5.9}, "As 4p": {"electrons_per_atom": 4.2, "centre_eV": -2.62, "lower_mark_eV": -5.4, "upper_mark_eV": -1.2}}, "states_at_the_fermi_level_per_eV_per_atom": 0.2, "mean_states_per_eV_per_atom_in_ranges_from_the_fermi_level": {"−1.5 to 0 eV": 0.3, "−0.3 to 0 eV": 0.24, "0 to 0.3 eV": 0.19, "0 to 1.5 eV": 0.26}, "shares_at_the_fermi_level_percent": {"As 4p": 35, "Sn 5p": 29, "Sn 5s": 14, "Ca 3d": 11, "As 4s": 6, "the rest": 5}, "states_at_the_fermi_level_per_eV_per_atom_of_its_element": {"Ca 3d": 0.078, "Sn 5s": 0.099, "Sn 5p": 0.2, "As 4s": 0.026, "As 4p": 0.16}}, "ground_state": {"method": "r²SCAN+rVV10", "program": "our DFT code", "energy_above_hull_meV_per_atom": 87, "magnetic_order": "none"}, "notes_on_the_results": {"notes": ["Part of Sn 5p lies far down, among the s bands, which pull its lower mark down to −10.6 eV, and can pull its centre too, which comes out at −4.24 eV, so neither is given as a value.", "Within 1.5 eV of the Fermi level the density of states, per eV and atom and averaged over about 0.1 eV, is highest (0.76) at the upper end of that range. Within 1.5 eV of the Fermi level it is lowest (0.059) at +0.90 eV."]}, "run_times": {"this_property": ["Our DFT code, r²SCAN+rVV10 single point with density of states, 2 runs (7 atoms, 486 k-points, 3,179-point k-mesh for the density of states): 43 to 58 s each on 16 vCPUs (AMD EPYC).", "Of these, the runs added for the analysis of the shells (methods run: r²SCAN+rVV10) used 11 vCPU-minutes.", "Of these, the runs added for the analysis of the Fermi level (methods run: r²SCAN+rVV10) used 15 vCPU-minutes.", "A calculation may also rest on runs that weren't added for it."]}}